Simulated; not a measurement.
{"property": "adsorption energy", "adsorbate": "NH3", "adsorbate_name": "ammonia", "adsorbate_formula": "H3N", "surface": "bare tetragonal SrTiO₃(001), SrO-ended", "series": ["Adsorption of the hydrides of C, N, O and F on bare tetragonal SrTiO₃(001), SrO-ended, changing the element", "Adsorption of NHx on bare tetragonal SrTiO₃(001), SrO-ended, changing the number of H", "Adsorption of NH3 on bare TiO₂ and SrTiO₃, changing the form and face"], "definition": "The energy of the slab with one adsorbate, less those of the relaxed clean slab and the free adsorbate, so that a negative one means binding. It has no zero-point, thermal or spin–orbit term.", "method": "Plane-wave PAW DFT, with a dipole correction and Gaussian smearing of 0.01 eV, extrapolated to none. r²SCAN+rVV10 relaxed the slabs at a cutoff of 570 eV with a shifted 2×2 mesh. rev-vdW-DF2, RPBE-D3, HSE06-D3 and ωB97M-V are self-consistent single points on those structures, at 510 eV (570 for ωB97M-V). D3 is the dftd3 library's, with zero damping for RPBE and Becke–Johnson damping for HSE06. The free adsorbate is in a box, at Γ. The DFT code's cutoffs are the middle of a smooth edge, and its single points have its search for lower electronic states. The slab's runs have no spin, and that with the adsorbate was tested for a magnetic state.", "slab": "The slab was cut from the bulk crystal, with 5 planes, of which the lowest 2 are held. Its back is bare and relaxed. Its cell has 24 Sr, 56 O and 16 Ti, and one adsorbate on one side, which is 0.83 per nm².", "search": "The learned potential PET-MAD with D3 proposed poses from 80 starts and 48 further moves. DFT took a few steps in 10 trials, and went on to relax 4. The search was for the whole molecule, and didn't look for its reactions, whose products may lie much lower. Starts were put in contact, so a barrier may lie between the gas and a structure here.", "known_errors": "Against 25 measured energies of small molecules on bare MgO, TiO₂ and ZnO, r²SCAN+rVV10 passed our check. It missed them by 0.12 eV on average (20% of their mean), always binding too strongly, and changes between like cases by 0.08 eV (23%). The other methods' errors in the energies were 9% in rev-vdW-DF2, 17% in RPBE-D3, 24% in HSE06-D3 and 19% in ωB97M-V. In 76 adsorptions of molecules on silicon and, less often, its oxide and nitride, mostly weak ones, the mean differences from our values corrected to CCSD(T) were 8% (0.05 eV) for r²SCAN+rVV10, 10% for rev-vdW-DF2, 12% for ωB97M-V, 15% for RPBE-D3 and 17% for HSE06-D3. In 70 random cases, two searches that were at least as thorough as this one differed by over 0.05 eV in five (by up to 1.2 eV, or about 50%), and in a sixth only one of them found a minimum with the molecule whole. So a lower structure is missed in a few per cent or more. In 25 cases, 1.3 to 2 times the area moved the energy by 0.02 eV on average (1%), and 0.19 at most. In 27 cases on nine crystalline faces, a slab half as thick again moved it by 0.01 eV on average (1%) and 0.08 at most, but on rutile TiO₂(110) the thickness moved it by up to 0.3 eV (12%).", "notes": ["This slab is the plain cut of the crystal's low-temperature form, and leaves out any reconstruction of the real face."], "adsorption_energy_eV": {"r²SCAN+rVV10": -0.74, "rev-vdW-DF2": -0.65, "RPBE-D3": -0.63, "HSE06-D3": -0.78, "ωB97M-V": -0.7}, "agreement": "The 5 functionals agree on the sign. They span 0.15 eV, or 20% of r²SCAN+rVV10's value.", "log10_of_the_desorption_rate_per_s": {"about": "Only an estimate, which takes the binding energy for the barrier. Its prefactor of 1e15 per second is assumed, and could be off by two or three powers of ten. Each 0.1 eV of error in the energy is about another, and r²SCAN+rVV10 mostly binds too strongly, so the true rate is probably higher, and may lie outside the range. A reaction may come first.", "150 °C": {"r²SCAN+rVV10": 6, "range_over_the_functionals": [6, 7]}, "300 °C": {"r²SCAN+rVV10": 8, "range_over_the_functionals": [8, 9]}}, "in_r²SCAN+rVV10": {"geometry": {"about": "A bond here is a distance within 0.4 Å of the sum of two covalent radii, or 0.3 Å with H.", "binding": "Its N is bonded to 1 Sr of the surface. It donates 2 hydrogen bonds.", "bonds_to_the_surface": {"adsorbate N (which had bonds to 3 H) to surface Sr (which had bonds to 8 O)": {"ang": [2.71], "bond_index_ICOBI": [0.11]}}, "hydrogen_bonds_ang": [{"adsorbate N–H···O": 1.95}, {"adsorbate N–H···O": 1.96}], "height_of_its_lowest_N_over_the_outermost_O_and_Sr_ang": 2.12, "its_most_changed_bonds_free_and_adsorbed_ang": {"N–H": [[1.013, 1.031], [1.013, 1.031], [1.013, 1.009]]}, "angles_free_and_adsorbed_deg": {"at its bonded N": [[106.4, 106.5, 106.5], [110.9, 110.9, 111.0]]}, "largest_move_in_the_slab_but_for_H_ang": {"Sr": 0.12}, "shortest_distance_to_its_periodic_images_ang": 9.88}, "parts_of_the_energy_eV": {"straining_the_slab": 0.05, "straining_the_adsorbate": 0.05, "joining_the_two_in_those_shapes": -0.84}, "rVV10's_term_within_the_whole_eV": -0.12, "bader_charges_e": {"net_on_the_adsorbate's_atoms": -0.05, "at_its_closest_bonds_before_and_after": {"adsorbate N (which had bonds to 3 H)": [-1.05, -1.26], "surface Sr (which had bonds to 8 O)": [1.61, 1.61]}}, "dipole_of_the_free_adsorbate_debye": 1.5, "shift_of_the_vacuum_level_on_adsorption_eV": 0.02, "vibrations": {"about": "Harmonic and unscaled. The slab is fixed but for atoms bonded to the adsorbate (unless 6.5 or more times as heavy as their partner), so some modes are partly the slab's. The zero-point change is with all of it fixed. The adsorbed list has only modes with over 12% of their kinetic energy on the adsorbate. Modes against the surface are rough, and those under 100 cm⁻¹ aren't listed.", "free_per_cm": [3594, 3594, 3467, 1668, 1667, 1039], "adsorbed_per_cm": [3600, 3247, 3151, 1701, 1615, 1029, 757, 460, 421, 226, 144, 111, 102], "change_of_zero_point_energy_on_adsorption_eV": 0.09}, "structure": {"about": "In Å, from the slab's nearest atom, with z along the outward normal.", "cell_ang": [[11.005, 0.0, 0.0], [0.0, 11.005, 0.0], [0.0, 0.0, 25.0]], "adsorbate": ["N 1.80 -1.09 2.01", "H 0.95 -0.74 1.54", "H 2.15 -1.94 1.54", "H 1.62 -1.27 2.99"], "nearest_atoms_of_the_slab": ["O 0.00 0.00 0.00", "O 2.90 -2.89 0.00", "Sr 2.94 0.04 -0.17", "Sr 0.06 -2.83 -0.22", "O 1.43 -1.46 -1.89", "Ti 0.11 -0.03 -1.92", "Ti 2.86 -2.78 -1.92", "Sr 5.61 -2.80 -0.21", "Sr 0.09 2.72 -0.21", "Sr -2.64 -0.03 -0.21"]}}, "orbital_levels_from_the_vacuum_eV": {"about": "A thin slab's edges differ from a thick crystal's, and may be those of either face. An empty level within 1.2 eV of the vacuum is left out.", "r²SCAN+rVV10": {"clean_slab_over_the_whole_zone": {"highest_filled": -4.12, "lowest_empty": -1.72}, "free_adsorbate": {"highest_filled": -6.49}, "clean_slab_on_the_mesh": {"highest_filled": -4.13, "lowest_empty": -1.39}, "with_the_adsorbate_on_the_mesh": {"highest_filled": -4.15, "lowest_empty": -1.41, "shares_of_those_on_the_adsorbate": [0.0, 0.0]}}, "HSE06": {"clean_slab_over_the_whole_zone": {"highest_filled": -4.76, "lowest_empty": -1.23}, "free_adsorbate": {"highest_filled": -7.36}, "with_the_adsorbate_on_the_mesh": {"highest_filled": -4.79, "shares_of_those_on_the_adsorbate": [0.0]}}}, "runs_below": "They are those on the slab with its adsorbate, and any that ran out of memory. The references' had like inputs, and are left out with their warnings. The first steps were stopped after six on purpose, which the DFT code can call a failure.", "run_times": ["search for poses with the learned potential PET-MAD-S 1.6.0 and D3 (100 atoms): 1,857 s on 16 vCPUs (AMD EPYC).", "r²SCAN+rVV10 first steps from several poses in the DFT code, 3 runs (100 atoms): 649 to 876 s each on 8 vCPUs (AMD EPYC).", "r²SCAN+rVV10 relaxation, 4 runs (100 atoms): 166 to 309 s each on 8 vCPUs (AMD EPYC, Intel Xeon).", "r²SCAN+rVV10 forces at displaced structures, for vibrations, in the DFT code (100 atoms): 1,795 s on 8 vCPUs (AMD EPYC).", "r²SCAN+rVV10 single point (100 atoms): 371 s on 16 vCPUs (AMD EPYC).", "rev-vdW-DF2 and RPBE single points (100 atoms): 101 s on 8 vCPUs (AMD EPYC).", "HSE06 single point (100 atoms): 27 s on one H200.", "ωB97M-V single point (100 atoms): 46 s on one H200."]}